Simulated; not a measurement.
{"formula": "Ti3In", "space_group": "P6_3/mmc", "property": "vacancy", "of": {"defect": "In vacancy", "charge": 0}, "method": {"name": "r²SCAN supercell, relaxed in a fixed cell", "program": "dft", "known_error": "In 25 pure metals the vacancy's energy was 0.3 eV from the measured one on average and up to 1.1 eV off; no alloy or metallic compound was checked, and of magnetic compounds only two oxides, whose O vacancies were 0.3 and 0.9 eV too high."}, "notes": ["Those differ slightly, which adds to the error of any difference between the runs, and can by itself fail a check.", "The remaining notes are on the crystal's structure and ground state.", "A real form can lie above another if it is made at high pressure or temperature. DFT can also misrank two forms, as r²SCAN puts rutile above anatase, and hcp Co above bcc."], "caution": "The crystal's structure or ground state is in some doubt; see the notes after the results.", "structure": {"cell": {"a": 5.9, "c": 4.771}, "sites": [["Ti", "6h", 0.8345, 0.669, 0.25], ["In", "2c", "1/3", "2/3", 0.25]], "relaxed_in": "r²SCAN", "starting_structure": "a calculated one from the Materials Project"}, "values": {"formation_energy_with_its_atom_put_in_its_element_eV": null, "element_as": null, "change_of_net_moment_muB": null}, "ground_state": {"method": "r²SCAN", "program": "dft", "energy_above_hull_meV_per_atom": 20, "magnetic_order": "none"}, "notes_on_the_results": {"notes": ["Its energy isn't settled. It changes the moments of atoms over 5.1 Å away by up to 1.1 μB, so either its own holes or electrons have settled far from it, or the whole supercell has turned magnetic. In a supercell of 48 atoms that repeats every 9.5 Å, the calculation gave 3.04 eV for the vacancy, against tetragonal In (space group I4/mmm). A lone vacancy's energy in this crystal may be very different, so nothing here counts as a value. A learned potential (PET-OMat) gave DFT its first guess.", "The remaining notes are on the crystal's structure and ground state.", "The crystal lies 20 meV per atom above another structure of this formula, one from the Materials Project in space group I4/mmm."]}, "run_times": {"this_property": ["The learned potential PET-OMat, relaxations of a supercell with a vacancy (47 atoms, 1 defect position): 35 s on 16 vCPUs (AMD EPYC).", "r²SCAN relaxation in a fixed cell, 3 runs (3×3×3 k-mesh): from 32 s (47 atoms, 4 steps) to 1.8 min (47 atoms, spin-polarised, 5 steps) on 16 vCPUs (AMD EPYC), summing to 3.0 min.", "r²SCAN single point, 2 runs (47 atoms, 3×3×3 k-mesh, spin-polarised): 30 to 32 min each on 16 vCPUs (AMD EPYC).", "r²SCAN single point, 2 runs (8 atoms): 9 s (162 k-points) and 20 s (1,296 k-points) on 4 vCPUs (AMD EPYC).", "r²SCAN single point, 2 runs (47 atoms, spin-polarised): 56 s (3×3×3 k-mesh) and 4.6 min (6×6×6 k-mesh) on 16 vCPUs (AMD EPYC).", "Together these used 19 vCPU-hours.", "Its runs, timed or not, include those on the perfect crystal, but not any shared ones behind its element's energy."]}}